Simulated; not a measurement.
{"reaction": "Zn(OMe)2 + H2S → Zn(OMe)(SH) + MeOH", "what": "Exchange of OMe in dimethoxozinc with H2S, in the gas", "ligands": {"OMe": "methoxo", "SH": "sulfanyl"}, "about": "Each species is calculated as one uncharged molecule in vacuum, in its lowest form found, whatever its form in a real solid, liquid or vapour. Molecules are chosen to fill series, and some have never been made.", "series": ["Exchange of X in ZnX2 with H2S, in the gas", "Exchange of OMe in Zn(OMe)2 with a co-reactant, in the gas"], "method": {"program": "The DFT code, in Gaussian basis sets, with all electrons and scalar relativity (X2C).", "structures": "Shapes, conformers and spins were searched with the learned potential OrbMol-v2. The lowest few of each spin were then relaxed in PBE0-D3(BJ), which also gave the harmonic vibrations. That used x2c-TZVPPall on C and H, and the energies' basis on other atoms.", "energies": "Single points on those structures, each with a search for lower electronic states, in x2c-TZVPPall (quadruple zeta from K on) with added diffuse functions, and with no counterpoise correction. Open shells are unrestricted, and so is a singlet where that lowers it. Each species has the spin that is lowest in ωB97M-V, which is the main method. ωB97M(2) is a double hybrid.", "CCSD(T)": "On restricted Hartree–Fock orbitals, in x2c-TZVPPall, plus MP2's change on going to x2c-QZVPPall with added diffuse functions. Hf to Hg instead have cc-pwCVTZ-PP and cc-pwCVQZ-PP, with core potentials. The valence is correlated, with any shells just under it, and the rest is frozen. It isn't extrapolated to a complete basis.", "thermal_terms": "An ideal gas at 1 bar, of rigid rotors with PBE0-D3(BJ)'s unscaled harmonic vibrations. The entropy of modes under about 100 cm⁻¹ is damped by Grimme's formula. Only one conformer counts, so entropies and free energies of floppy molecules are rough. All the methods share these terms, and the spin–orbit shift.", "charges_and_bond_orders": "Intrinsic charges and spin populations come from the DFT code's own form of intrinsic atomic orbitals, and bond orders are Wiberg–Mayer indices in similar orbitals.", "spin_orbit_coupling": "Only degenerate radicals' first-order lowering is counted, from their PBE0 orbitals, or for a free atom from the DFT code's built-in PBE atom."}, "check_against_measurements": "This reaction counts as unchecked, as the check had too few cases like it. On 30 measured exchange enthalpies (nearly all the mean, per ligand, of replacing all of a centre's halides, methyls or hydrides with HF or water), ωB97M-V is off by a mean of 5 kJ/mol (11%), and passes the marks that were set beforehand.", "check_of_the_search": "Of 139 random reactions that were searched again, with 2.5 times the effort and other random starts, 0 of 263 species and 2 of 32 saddles came out over 4 kJ/mol lower. The largest fall in a barrier was 41 kJ/mol (13%). The reaction enthalpies moved by a mean of 0.1 kJ/mol (0.04%). That leaves out 1 whose repeat hadn't ended.", "products_less_reactants": {"enthalpy_at_298_K_kJ_per_mol": {"ωB97M-V": -64.3, "PBE0-D3(BJ)": -68.9, "r²SCAN-D4": -61.8, "ωB97M(2)": -60.9, "CCSD(T)": -58.6}, "agreement": "The 5 values agree on its sign. They span 10 kJ/mol, or 16% of ωB97M-V's.", "its_parts_kJ_per_mol": {"ωB97M-V electronic energy": -72.9, "spin–orbit shift": 0.0, "PBE0-D3(BJ) zero-point energy": 10.1, "heating to 298 K": -1.5}, "PBE0-D3(BJ)_entropy_at_298_K_J_per_mol_K": 16, "ωB97M-V_Gibbs_energy_at_1_bar_kJ_per_mol": {"298 K": -69, "500 K": -73, "700 K": -77}, "D3(BJ)_dispersion's_part_of_PBE0's_value_kJ_per_mol": 0.0}, "barrier": {"path": "One step, in the reactant's spin, in which one molecule of the co-reactant binds to the centre, and passes a hydrogen to the leaving ligand's donor atom. No other mechanism was searched, and one may be faster. Any complex of the two reactants isn't calculated here. Where a Lewis acid meets a base such as NH3 or H2O, the barrier from their complex can be higher by 100 kJ/mol or more.", "search": "It's the lowest found in 24 tries with the learned potential OrbMol-v2, refined in PBE0-D3(BJ). Only the potential's own saddle, which lies close by, was followed downhill to both sides.", "check_against_measurements": "This kind of step is unchecked, as the check had no such case. A check on 9 measured activation energies (of β-hydride elimination from alkyls of B, Al and Ga, and of the decay of SiH4, Si2H6 and GeH4) missed its marks, as only 5 gave a saddle in PBE0. With ωB97M-V added for such saddles, 9 of the same cases give one, and ωB97M-V is off by a mean of 10 kJ/mol (6.3%), and most on Si2H6, whose saddle lies under its products. Its changes between like molecules are 83% off, and too few are clear for a verdict.", "notes": ["The saddle lies below the separate reactants, which first bind to each other."], "from_the_separate_reactants_to_the_saddle_without_tunnelling": {"enthalpy_at_298_K_kJ_per_mol": {"ωB97M-V": -18.5, "PBE0-D3(BJ)": -32.0, "r²SCAN-D4": -33.9, "ωB97M(2)": -17.3, "CCSD(T)": -20.9}, "agreement": "The 5 values agree on its sign. They span 17 kJ/mol, or 90% of ωB97M-V's.", "its_parts_kJ_per_mol": {"ωB97M-V electronic energy": -15.6, "spin–orbit shift": 0.0, "PBE0-D3(BJ) zero-point energy": 0.5, "heating to 298 K": -3.3}, "PBE0-D3(BJ)_entropy_at_298_K_J_per_mol_K": -139, "ωB97M-V_Gibbs_energy_at_1_bar_kJ_per_mol": {"298 K": 23, "500 K": 52, "700 K": 82}, "D3(BJ)_dispersion's_part_of_PBE0's_value_kJ_per_mol": -8.8}, "saddle_in_PBE0-D3(BJ)": {"imaginary_wavenumber_cm⁻¹": 436, "breaking": [{"bond": "S–H", "length_Å": 1.488, "order": 0.68}, {"bond": "Zn–O", "length_Å": 1.862, "order": 0.32}], "forming": [{"bond": "O–H", "length_Å": 1.428, "order": 0.26}, {"bond": "Zn–S", "length_Å": 2.492, "order": 0.23}], "moving_hydrogen's_intrinsic_charge_e": 0.22, "centre's_intrinsic_charge_e": 1.42, "atoms_Å": "Zn 0.000 0.000 0.000; C 2.227 -1.490 -1.368; O 1.330 -1.265 -0.311; H 1.700 -1.540 -2.326; H 2.985 -0.702 -1.435; H 2.737 -2.445 -1.215; C -2.015 1.913 0.262; O -1.125 1.246 -0.588; H -2.731 1.237 0.747; H -1.506 2.478 1.055; H -2.593 2.631 -0.330; S 0.489 -0.918 2.264; H 1.311 -1.378 1.113; H 1.326 0.083 2.580"}}, "rates": {"method": "Transition-state theory for this one path, with no tunnelling or recrossing, for a free precursor molecule in 100 Pa of the co-reactant. It's capped where the step or its reverse would outrun the collisions of hard spheres 5 Å across. Where the two bind by over about 90 kJ/mol, most of the precursor can be held as their complex, and reacts more slowly than this. It's the forward rate alone, in the high-pressure limit, so a small molecule at a reactor's pressure can be far slower, and a surface far faster. The rates aren't checked against measurements, and an error of 10 kJ/mol changes one 8-fold at 300 °C. The methods share their entropies, whose error can be tenfold too, and isn't in the spread.", "200 °C": {"log10_of_the_rate_per_s": {"ωB97M-V": 4.6, "PBE0-D3(BJ)": 6.1, "r²SCAN-D4": 6.3, "ωB97M(2)": 4.5, "CCSD(T)": 4.9}, "spread_across_methods_in_powers_of_ten": 1.8, "in_ωB97M-V": {"set_by": "the saddle", "ΔH_kJ_per_mol": -18, "log10_of_the_prefactor_of_exp(−ΔH/RT)_per_s": 2.7}}, "300 °C": {"log10_of_the_rate_per_s": {"ωB97M-V": 4.3, "PBE0-D3(BJ)": 5.6, "r²SCAN-D4": 5.7, "ωB97M(2)": 4.2, "CCSD(T)": 4.5}, "spread_across_methods_in_powers_of_ten": 1.5, "in_ωB97M-V": {"set_by": "the saddle", "ΔH_kJ_per_mol": -17, "log10_of_the_prefactor_of_exp(−ΔH/RT)_per_s": 2.8}}, "400 °C": {"log10_of_the_rate_per_s": {"ωB97M-V": 4.1, "PBE0-D3(BJ)": 5.2, "r²SCAN-D4": 5.3, "ωB97M(2)": 4.0, "CCSD(T)": 4.3}, "spread_across_methods_in_powers_of_ten": 1.3, "in_ωB97M-V": {"set_by": "the saddle", "ΔH_kJ_per_mol": -16, "log10_of_the_prefactor_of_exp(−ΔH/RT)_per_s": 2.9}}}, "species": [{"species": "Zn(OMe)2", "name": "dimethoxozinc", "formula": "C2H6O2Zn", "spin": "singlet", "starts_relaxed": {"by the learned potential": 32, "by DFT, until clearly higher": 1}, "in_PBE0-D3(BJ)": {"bonds_to_the_centre": [{"ligand": "OMe", "count": 2, "distances_Å": {"Zn–O": 1.752}, "bond_order": 0.48, "relaxed_force_constant_N_per_m": 369, "ligand's_intrinsic_charge_e": -0.71}], "angles_degrees": {"O–Zn–O": [174]}, "centre's_charge_e": {"intrinsic": 1.42, "Bader": 1.23}, "dipole_moment_D": 1.25, "highest_filled_level_eV": -7.48, "orbital_gap_eV": 6.46, "zero_point_energy_kJ_per_mol": 217.2, "entropy_at_298_K_J_per_mol_K": 368, "strongest_harmonic_infrared_bands_[cm⁻¹,km/mol]": [[692, 70], [1131, 437], [2986, 219], [3038, 110], [3071, 78]], "atoms_Å": "Zn 0.000 0.000 0.000; C 2.428 -1.155 -0.774; O 1.271 -1.205 0.018; H 2.208 -1.199 -1.848; H 3.033 -0.258 -0.591; H 3.047 -2.024 -0.530; C -1.634 2.079 0.910; O -1.383 1.075 -0.038; H -1.775 1.681 1.922; H -0.839 2.833 0.953; H -2.558 2.592 0.627"}}, {"species": "H2S", "name": "hydrogen sulfide", "formula": "H2S", "smiles": "S", "spin": "singlet"}, {"species": "Zn(OMe)(SH)", "name": "methoxo(sulfanyl)zinc", "formula": "CH4OSZn", "spin": "singlet", "starts_relaxed": {"by the learned potential": 32, "by DFT, until clearly higher": 3}, "in_PBE0-D3(BJ)": {"bonds_to_the_centre": [{"ligand": "OMe", "count": 1, "distances_Å": {"Zn–O": 1.759}, "bond_order": 0.44, "relaxed_force_constant_N_per_m": 358, "ligand's_intrinsic_charge_e": -0.73}, {"ligand": "SH", "count": 1, "distances_Å": {"Zn–S": 2.131}, "bond_order": 0.64, "relaxed_force_constant_N_per_m": 228, "ligand's_intrinsic_charge_e": -0.58}], "angles_degrees": {"O–Zn–S": [176]}, "centre's_charge_e": {"intrinsic": 1.31, "Bader": 1.04}, "dipole_moment_D": 1.18, "highest_filled_level_eV": -7.51, "orbital_gap_eV": 6.43, "zero_point_energy_kJ_per_mol": 132.0, "entropy_at_298_K_J_per_mol_K": 352, "strongest_harmonic_infrared_bands_[cm⁻¹,km/mol]": [[628, 60], [1135, 238], [2987, 118], [3039, 55], [3071, 40]], "atoms_Å": "Zn 0.000 0.000 0.000; C 0.669 0.343 -2.716; O 0.660 -0.457 -1.565; H 1.149 -0.219 -3.523; H -0.340 0.609 -3.055; H 1.234 1.274 -2.582; S -0.791 0.395 1.939; H 0.366 0.910 2.390"}}, {"species": "MeOH", "name": "methanol", "formula": "CH4O", "smiles": "CO", "spin": "singlet"}], "run_times": ["search over shapes, conformers and spins, with the learned potential OrbMol-v2, 4 runs (3 to 11 atoms): 13 to 43 s each on 4 vCPUs (AMD EPYC, Intel Xeon).", "PBE0-D3(BJ) relaxations and vibrations, in the DFT code, 4 runs (3 to 11 atoms): 8 to 203 s each on 4 vCPUs (AMD EPYC).", "single points in four functionals, with PBE0's charges and bond orders, in the DFT code, 4 runs (3 to 11 atoms): 10 to 78 s each on 4 vCPUs (AMD EPYC).", "CCSD(T) in a triple-zeta basis, and MP2 in a quadruple-zeta one, in the DFT code, 2 runs (11 to 14 atoms): 43 to 180 s each on 16 vCPUs (AMD EPYC).", "CCSD(T) in a triple-zeta basis, and MP2 in a quadruple-zeta one, in the DFT code, 2 runs (3 to 6 atoms): 5 to 7 s each on 4 vCPUs (AMD EPYC).", "CCSD(T) in a triple-zeta basis, and MP2 in a quadruple-zeta one, in the DFT code (8 atoms): 47 s on 8 vCPUs (AMD EPYC).", "search for the saddle point, with the learned potential OrbMol-v2 (14 atoms): 302 s on 4 vCPUs (AMD EPYC).", "PBE0-D3(BJ) saddle search and vibrations, in the DFT code (14 atoms): 96 s on 8 vCPUs (AMD EPYC).", "single points in four functionals, with PBE0's charges and bond orders, in the DFT code (14 atoms): 71 s on 8 vCPUs (AMD EPYC)."]}